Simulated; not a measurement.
{"formula": "Mg5ZnN4", "space_group": "Pmmn", "property": "elastic stiffness", "method": {"name": "r²SCAN, from the stresses under strains of about 1% with the atoms relaxed, at 0 K", "program": "dft", "known_error": "In our tests of r²SCAN on semiconductors and insulators without moments, the bulk modulus was typically 6% from the measured one (167 crystals), and the shear modulus 4%, mostly too high (57)."}, "notes": ["The constants are the independent ones, in Voigt's notation, with x along a and y in the plane of a and b.", "The first three moduli are a polycrystal's, as Hill's means of Reuss's and Voigt's bounds, and they give the sound speeds and the Debye temperature. The hydrostatic bulk modulus is a single crystal's, in the limit of zero pressure. The minimum conductivity is Cahill's estimate of what vibrations alone would carry in the same solid fully disordered, at high temperature, and isn't the crystal's.", "An elastically stable crystal can still have unstable vibrations.", "The remaining notes are on the crystal's structure and ground state.", "The gap in r²SCAN is typically 20 to 30% too narrow, by our tests."], "values": {"bulk_modulus_GPa": 123, "shear_modulus_GPa": 67.2, "young_modulus_GPa": 171, "poisson_ratio": 0.27, "elastically_stable": true, "elastic_constants_GPa": {"C11": 245, "C12": 65.5, "C13": 56.7, "C22": 223, "C23": 57.6, "C33": 280, "C44": 81.0, "C55": 60.2, "C66": 32.8}, "density_g_per_cm3": 3.32, "hydrostatic_bulk_modulus_GPa": 122, "bulk_modulus_bounds_GPa": [122, 123], "shear_modulus_bounds_GPa": [61.8, 72.7], "universal_anisotropy_index": 0.88, "bulk_over_shear_modulus": 1.83, "young_moduli_along_x_y_z_GPa": [219, 199, 258], "linear_compressibilities_along_x_y_z_per_TPa": [2.71, 3.07, 2.39], "longitudinal_sound_speed_km_per_s": 7.99, "transverse_sound_speed_km_per_s": 4.5, "mean_sound_speed_km_per_s": 5.0, "debye_temperature_K": 648, "minimum_lattice_thermal_conductivity_W_per_m_K": 1.8}, "structure": {"origin_choice": 2, "cell": {"a": 6.704, "b": 7.053, "c": 5.134}, "sites": [["Mg", "2a", 0.25, 0.25, 0.2218], ["Mg", "8g", 0.0025, 0.0497, 0.7488], ["Zn", "2b", 0.25, 0.75, 0.7751], ["N", "4e", 0.25, 0.0013, 0.0022], ["N", "4f", 0.0007, 0.25, 0.4514]], "relaxed_in": "r²SCAN", "starting_structure": "a calculated one from the Alexandria database"}, "ground_state": {"method": "r²SCAN", "program": "dft", "energy_above_hull_meV_per_atom": 98, "magnetic_order": "none"}, "run_times": {"this_property": ["r²SCAN relaxation in a fixed cell for the elastic constants, 7 runs (20 atoms, 72 k-points): from 8 s (2 steps) to 20 s (5 steps) on 16 vCPUs (AMD EPYC), summing to 1.7 min."]}}